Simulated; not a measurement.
{"reaction": "[Co(H₂O)₆]³⁺ + Br⁻ ⇌ [CoBr(H₂O)₅]²⁺ + H₂O", "what": "Binding of Br⁻, to give Co(III) with 1 × bromide, at a net charge of +2", "ligand": {"name": "bromide", "as_a_neutral_molecule": "HBr", "SMILES_without_its_movable_protons,_and_with_its_donors_numbered": "[Br-:1]"}, "about": "An equilibrium in water at 25 °C and infinite dilution, of the sort that decides what wet etches, cleans and polishes dissolve and keep in solution. A complex here has one central atom, and is given in its lowest form found, with whatever number of bound waters that has. Ions and ligands are crossed to fill series, so many of these species would really precipitate, polymerise or react further, or form too slowly to be seen, and none of that is considered.", "series": ["Binding of Br⁻, to give M(III) with 1 × bromide, at a net charge of +2", "Binding of L, with a charge of −1, to give Co(III) with 1 × L, at a net charge of +2", "Binding of Br⁻, to give Co(III) with n × bromide, at a net charge of +3 − n"], "method": {"solvent": "There are two models of the water, both inside a continuum. The fuller one gives each solute 12 explicit outer waters, beyond any that are bound to its centre. The other has no outer waters. The continuum has no hydrogen bonds, and hydrates small or highly charged ions too weakly, so without outer waters a reaction that neutralises charge is often too favourable by many powers of ten.", "structures": "The learned potential OrbMol-v2, with a cheap continuum and corrections from DFT, searched the number of bound waters, the donors, the protons' places, the shape and the conformation. The lowest forms were then relaxed in B3LYP-D4 by PySCF, in C-PCM water with SMD's radii, with def2-SVP on H to F, def2-TZVP on heavier atoms (less the main groups' f functions), and diffuse functions on N, chalcogens and halogens. They were ranked by their free energy in ωB97M-V, the main method, less 8 kJ/mol for each bound water, which is our estimate of its gain from outer waters. The lowest was given outer waters, as were any close second and any likely form with one or two more bound waters, which may last only among outer ones. The lowest of those was then taken, by that method and the potential's vibrations, or by DFT's own where those were in doubt. It's used in every method. The model with no outer waters uses the form from which that cluster was begun, which needn't be its own lowest. Except under its clusters, a species is described below as it is with no outer waters.", "outer_waters": "The learned potential searched about 250 arrangements of the outer waters on that form, and B3LYP-D4 relaxed the whole of the likeliest cluster in which the solute keeps its protons and ligands. Its vibrations are from one-sided differences of DFT's forces, less the potential's estimate of their anharmonic error. A solute X has the chemical potential of X(H₂O)₁₂, less that of (H₂O)₁₂ at a twelfth of the liquid's concentration. One minimum so stands for the liquid's many arrangements. Bound waters may come off as it relaxes, which leaves more than 12 outer ones, and those further ones are subtracted at water's own chemical potential. The solute's conformation isn't searched again among the waters, so it may keep an inner hydrogen bond that they would really open. A free ligand, or an ion with only water's ligands, usually has the mean of two or three independent searches. Any CCSD(T) value with outer waters is ωB97M-V's, plus what CCSD(T) changes in the reaction without them, in which each proton is for this counted as H₃O⁺ less H₂O. There is none if a species has another form among the waters.", "free_energies": "All methods share the terms for nuclear motion: a rigid rotor with B3LYP-D4's unscaled harmonic vibrations, from differences of its forces, with Grimme's free-rotor entropy for modes under about 100 cm⁻¹. Small imaginary wavenumbers, which waters' nearly free turns often give, count as real. The terms include the spin's multiplicity and the symmetry number, which for a complex and its clusters is that of its donors on the nearest ideal polyhedron, halved if it's chiral and its ligand isn't. A linear complex has the whole molecule's, if that is larger. Other forms, conformers and orbital degeneracy aren't counted. Solutes are at 1 mol/L, and water is the pure liquid.", "stand_ins": "So it searched again, with a closed-shell element standing in for the centre, for the forms of [CoBr(H₂O)₅]²⁺. DFT relaxed both results with the real element, and the second was taken if it was clearly lower or a new form.", "energies": "Final energies are single points by PySCF, in the def2-TZVPD basis with density fitting, in SMD's continuum of water at 25 °C, with SMD18's radii for Br and I and at least 2 Å for each metal. Elements past Kr have def2's scalar-relativistic core potentials, and there is no other relativity, no spin–orbit coupling and no counterpoise correction. The second continuum is C-PCM, with 1.2 times the van der Waals radii (1.32 Å for H, and at least 2.4 Å for metals) and no surface tensions. The values in a vacuum are on the same structures. There most ions with two or more negative charges don't bind their last electrons, which only the basis holds in. CCSD(T) is a composite estimate of its basis limit in a vacuum, with ωB97M-V's solvation energy added: Hartree–Fock in quadruple zeta, MP2's correlation extrapolated from triple and quadruple zeta (both by PySCF), and Psi4's DLPNO-CCSD(T) less its local MP2 in triple zeta, with its normal cut-offs, but for a tight one on pairs and looser ones on triples. The bases are jun-cc-pV(n+d)Z for H, B to F and Al to Cl, cc-pwCVnZ for the d block, and aug-cc-pwCVnZ less its highest diffuse shell for the heavier p block, with core potentials from Cu on. The d block's outer cores and the heavier p block's d shells are correlated, and other cores are frozen. On 14 small reactions of ours, the local approximation was 0.014 eV (0.6% of their mean size) from canonical CCSD(T) on average, and at most 0.04 eV (3%), and bound every complex a little too weakly.", "water": "With outer waters, a water molecule's chemical potential is the step from (H₂O)₁₂ to (H₂O)₁₃, by the means of about 16 searches of each. Without them, it's that of one molecule in the continuum, at 55.34 mol/L.", "properties": "Charges, spins and Wiberg's bond orders are of ωB97M-V's orbitals in SMD, in intrinsic atomic orbitals that are built on the free atoms' Hartree–Fock orbitals. The frontier levels are that calculation's too, where the lowest empty one is often a diffuse state, and the dipole is about the centre of mass.", "tests": "Of 464 species that were searched again with twice the starts, 13 came out over 14 kJ/mol lower with outer waters, which is 2.5 powers of ten in a constant, and 13 as much higher. The largest fall was 25 kJ/mol. Of 925 searches of outer waters on ions that had several, 1 ended over 25 kJ/mol above their middle one, or the lower of two. Such a stray is left out, but wouldn't be noticed in a complex with a ligand, which nearly always has only one. In 189 reactions with no outer waters, ωB97M-V/def2-QZVPPD was 2.9 kJ/mol from the main method on average (4.2% of their free energies' mean size). In 189 reactions with no outer waters, ωB97M-V by Psi4 was 0.9 kJ/mol from the main method on average (1.3% of their free energies' mean size).", "runs": "The runs below include those on rival forms, whose warnings needn't apply to the forms that are used."}, "doubts": ["Some of these results are doubtful; see the notes after them."], "results": [{"model": "with 12 outer waters", "equation": "[Co(H₂O)₆]³⁺ + Br⁻ ⇌ [CoBr(H₂O)₅]²⁺ + H₂O", "known_error": "Against 553 binding constants that were measured, or follow from measured constants, ωB97M-V's values with 12 outer waters were 2.5 powers of ten off on average (50% of their mean size), with a mean error of +1.8. The other methods' average misses were: PBE0-D3(BJ) 3.3, r²SCAN-D4 2.9, CCSD(T) 2.5 (on 131). Between like-charged cases that differ only in the ion or the ligand, the 2741 changes were off by 67% of their measured mean size, and 92% of the 1754 of a power of ten or more had the right sign. Within one oxidation state, the 2708 changes were off by 67% of their measured mean size, and 92% of the 1736 of a power of ten or more had the right sign. The check of ωB97M-V, whose marks were 2 powers of ten, 50% and 85%, was missed. For the 270 with a ligand that we class, like this one, as binding by one donor, the mean error was +0.3, with a standard deviation of 1.9. For the 51 with this case's charges, the mean error was +0.3, with a standard deviation of 2.1. For the 2 with this ion, the mean error was +4.0. For the 9 with this ligand, the mean error was −0.7, with a standard deviation of 1.3.", "scatter": "Independent searches of one solute's outer waters scatter by about 6 kJ/mol, which here is a standard deviation of about 1.3 in the value.", "log₁₀ K of binding": {"ωB97M-V": -0.7, "PBE0-D3(BJ)": 0.1, "r²SCAN-D4": -0.1, "CCSD(T)": 5.1}, "agreement": "The 4 methods differ in sign, and span 5.8. They share the structures and the model of the water, whose errors aren't in that spread."}, {"model": "with no outer waters", "equation": "[Co(H₂O)₆]³⁺ + Br⁻ ⇌ [CoBr(H₂O)₅]²⁺ + H₂O", "known_error": "Against 553 binding constants that were measured, or follow from measured constants, ωB97M-V's values with no outer waters were 9.3 powers of ten off on average (185% of their mean size), with a mean error of +9.3. The other methods' average misses were: PBE0-D3(BJ) 10.0, r²SCAN-D4 10.1, LC-ωPBE-D3(BJ) 10.4, CCSD(T) 9.1 (on 188). Between like-charged cases that differ only in the ion or the ligand, the 2741 changes were off by 121% of their measured mean size, and 93% of the 1754 of a power of ten or more had the right sign. Within one oxidation state, the 2708 changes were off by 120% of their measured mean size, and 93% of the 1736 of a power of ten or more had the right sign. The check of ωB97M-V, whose marks were 2 powers of ten, 50% and 85%, was missed. For the 270 with a ligand that we class, like this one, as binding by one donor, the mean error was +6.9, with a standard deviation of 5.1. For the 51 with this case's charges, the mean error was +10.5, with a standard deviation of 5.4. For the 2 with this ion, the mean error was +27.5. For the 9 with this ligand, the mean error was +8.0, with a standard deviation of 1.6.", "log₁₀ K of binding": {"ωB97M-V": 11.3, "PBE0-D3(BJ)": 12.8, "r²SCAN-D4": 12.6, "LC-ωPBE-D3(BJ)": 12.8, "CCSD(T)": 17.1}, "agreement": "The 5 methods agree in sign, and span 5.8, or 51% of ωB97M-V's value. They share the structures and the model of the water, whose errors aren't in that spread.", "in_another_continuum": {"ωB97M-V in C-PCM": 16.3}}], "free_energy's_parts_kJ_per_mol": {"ωB97M-V energy in a vacuum": -1351.9, "ωB97M-V SMD solvation": 1305.4, "B3LYP-D4 nuclear motion, with spin and symmetry": -18.1, "total with no outer waters": -64.7, "ωB97M-V change to the model with outer waters": 68.7, "total with 12 outer waters": 4.0}, "species": [{"species": "[Co(H₂O)₆]³⁺", "spin": "singlet", "spins_tried": ["singlet", "quintet"], "coordination_number": 6, "shape": "octahedral", "bonds_to_the_centre": [{"donor": "H₂O", "B3LYP-D4_lengths_Å": [1.91, 1.91, 1.911, 1.911, 1.911, 1.911], "ωB97M-V_bond_orders": [0.37, 0.37, 0.37, 0.37, 0.37, 0.36]}], "ωB97M-V_charges_e": {"Co": 1.54, "H₂O, on average": 0.24}, "most_positive_proton": {"on": "O", "ωB97M-V_charge_e": 0.46, "B3LYP-D4_bond_length_Å": 0.976}, "ωB97M-V_levels_eV": {"highest filled": -13.419, "lowest empty": -1.628}, "ωB97M-V_dipole_D": 0.04, "ωB97M-V_SMD_solvation_energy_kJ_per_mol": -2060.3, "CCSD_T1_diagnostic": 0.0243, "B3LYP-D4_zero_point_energy_kJ_per_mol": 414.8, "B3LYP-D4_symmetric_stretch_of_the_bonds_to_the_centre_cm⁻¹": 479, "symmetry_number": 24, "searched": {"relaxations by the learned potential": 660, "constitutions ranked by DFT": 13, "forms that DFT began to relax": 17}, "other_forms": [{"form": "[Co(H₂O)₆]³⁺", "spin": "quintet", "shape": "octahedral", "donors": {"H₂O": 6}, "free_energy_above_it_with_no_outer_waters_kJ_per_mol": {"ωB97M-V": 48.0, "PBE0-D3(BJ)": 7.3, "r²SCAN-D4": 40.2, "LC-ωPBE-D3(BJ)": 44.9}}], "its_clusters_with_outer_waters": [{"hydrogen_bonds_given_to_the_outer_waters": 12, "hydrogen_bonds_taken_from_them": 1, "ωB97M-V_charge_on_them_e": 1.0, "B3LYP-D4_bonds_to_the_centre_Å": {"H₂O": [1.903, 1.908, 1.917, 1.922, 1.932, 1.935]}, "ωB97M-V_chemical_potential_less_that_with_no_outer_waters_kJ_per_mol": -106.9}, {"hydrogen_bonds_given_to_the_outer_waters": 12, "hydrogen_bonds_taken_from_them": 2, "ωB97M-V_charge_on_them_e": 1.0, "B3LYP-D4_bonds_to_the_centre_Å": {"H₂O": [1.906, 1.911, 1.916, 1.928, 1.935, 1.939]}, "ωB97M-V_chemical_potential_less_that_with_no_outer_waters_kJ_per_mol": -105.2}, {"hydrogen_bonds_given_to_the_outer_waters": 12, "hydrogen_bonds_taken_from_them": 0, "ωB97M-V_charge_on_them_e": 1.06, "B3LYP-D4_bonds_to_the_centre_Å": {"H₂O": [1.906, 1.91, 1.916, 1.918, 1.925, 1.927]}, "ωB97M-V_chemical_potential_less_that_with_no_outer_waters_kJ_per_mol": -120.7}]}, {"species": "Br⁻", "spin": "singlet", "ωB97M-V_most_negative_donor's_charge_e": -1.0, "ωB97M-V_levels_eV": {"highest filled": -8.432, "lowest empty": 1.622}, "ωB97M-V_dipole_D": 0.0, "ωB97M-V_SMD_solvation_energy_kJ_per_mol": -253.0, "CCSD_T1_diagnostic": 0.0053, "B3LYP-D4_zero_point_energy_kJ_per_mol": 0.0, "symmetry_number": 1, "its_clusters_with_outer_waters": [{"hydrogen_bonds_given_to_the_outer_waters": 0, "hydrogen_bonds_taken_from_them": 4, "ωB97M-V_charge_on_them_e": -0.25, "ωB97M-V_chemical_potential_less_that_with_no_outer_waters_kJ_per_mol": -22.8}, {"hydrogen_bonds_given_to_the_outer_waters": 0, "hydrogen_bonds_taken_from_them": 5, "ωB97M-V_charge_on_them_e": -0.27, "ωB97M-V_chemical_potential_less_that_with_no_outer_waters_kJ_per_mol": -19.4}, {"hydrogen_bonds_given_to_the_outer_waters": 0, "hydrogen_bonds_taken_from_them": 4, "ωB97M-V_charge_on_them_e": -0.24, "ωB97M-V_chemical_potential_less_that_with_no_outer_waters_kJ_per_mol": -23.0}]}, {"species": "[CoBr(H₂O)₅]²⁺", "spin": "singlet", "spins_tried": ["singlet", "quintet"], "coordination_number": 6, "shape": "octahedral", "opposite_each_other": ["Br and H₂O", "H₂O and H₂O", "H₂O and H₂O"], "bonds_to_the_centre": [{"donor": "Br", "B3LYP-D4_lengths_Å": [2.375], "ωB97M-V_bond_orders": [0.64]}, {"donor": "H₂O", "B3LYP-D4_lengths_Å": [1.92, 1.921, 1.923, 1.923, 1.975], "ωB97M-V_bond_orders": [0.35, 0.35, 0.35, 0.35, 0.26]}], "ωB97M-V_charges_e": {"Co": 1.4, "Br": -0.49, "H₂O, on average": 0.22}, "most_positive_proton": {"on": "O", "ωB97M-V_charge_e": 0.458, "B3LYP-D4_bond_length_Å": 0.976}, "ωB97M-V_levels_eV": {"highest filled": -10.354, "lowest empty": -1.76}, "ωB97M-V_dipole_D": 12.94, "ωB97M-V_SMD_solvation_energy_kJ_per_mol": -977.2, "CCSD_T1_diagnostic": 0.0303, "B3LYP-D4_zero_point_energy_kJ_per_mol": 344.3, "symmetry_number": 4, "searched": {"relaxations by the learned potential": 396, "constitutions ranked by DFT": 7, "forms that DFT began to relax": 19}, "other_forms": [{"form": "[CoBr(H₂O)₅]²⁺", "spin": "quintet", "shape": "octahedral", "donors": {"Br": 1, "H₂O": 5}, "free_energy_above_it_with_no_outer_waters_kJ_per_mol": {"ωB97M-V": 31.5, "PBE0-D3(BJ)": -10.9, "r²SCAN-D4": 11.8, "LC-ωPBE-D3(BJ)": 32.3}}], "B3LYP-D4_harmonic_wavenumbers_cm⁻¹": "87 114 134 144 151 170 179 194 205 214 219 224 240 262 299 416 430 455 490 503 616 619 632 640 668 778 785 798 843 846 1572 1578 1591 1594 1598 3680 3685 3691 3697 3703 3752 3756 3766 3766 3777", "B3LYP-D4_atoms_Å": "Co 0.000 0.000 0.000; Br -1.788 1.361 0.769; O 0.044 0.832 -1.733; O -1.232 -1.293 -0.708; O 1.450 -1.171 -0.652; O 1.294 1.249 0.673; O 0.122 -0.963 1.660; H -0.661 0.517 -2.329; H 0.005 1.805 -1.749; H -0.829 -2.181 -0.763; H -2.068 -1.400 -0.219; H 2.066 -1.445 0.052; H 1.995 -0.758 -1.347; H 0.963 2.158 0.801; H 2.083 1.324 0.104; H -0.701 -1.391 1.960; H 0.449 -0.434 2.411", "its_clusters_with_outer_waters": [{"hydrogen_bonds_given_to_the_outer_waters": 10, "hydrogen_bonds_taken_from_them": 1, "ωB97M-V_charge_on_them_e": 0.82, "B3LYP-D4_bonds_to_the_centre_Å": {"Br": [2.418], "H₂O": [1.915, 1.918, 1.928, 1.944, 1.961]}, "ωB97M-V_chemical_potential_less_that_with_no_outer_waters_kJ_per_mol": -73.0}], "the_first_cluster's_B3LYP-D4_atoms_Å": "Co 0.000 0.000 0.000; Br -1.217 1.825 1.018; O -0.548 0.588 -1.741; O -1.599 -1.102 0.091; O 0.983 -1.493 -0.807; O 1.563 1.101 -0.114; O 0.624 -0.612 1.718; H -0.438 -0.089 -2.476; H -1.511 0.854 -1.770; H -1.549 -1.860 -0.550; H -1.737 -1.496 0.987; H 1.610 -1.931 -0.165; H 1.544 -1.197 -1.591; H 1.678 1.481 -1.023; H 2.412 0.593 0.087; H -0.081 -1.084 2.228; H 0.969 0.119 2.304; O 4.362 1.296 2.700; H 3.427 1.350 2.999; H 4.834 0.853 3.421; O 2.394 -0.733 -2.907; H 2.310 0.246 -2.907; H 3.334 -0.904 -2.663; O 3.800 -0.150 0.469; H 3.508 -1.045 0.759; H 4.120 0.319 1.281; O 4.444 -3.757 -1.157; H 5.245 -4.206 -0.846; H 4.745 -2.866 -1.459; O 1.618 1.342 3.252; H 1.382 1.248 4.189; H 1.198 2.174 2.972; O 2.810 -2.694 0.715; H 3.407 -3.217 0.118; H 2.587 -3.261 1.468; O -0.294 -1.141 -3.744; H -0.641 -1.946 -3.308; H 0.677 -1.238 -3.708; O 4.897 -1.127 -1.832; H 4.683 -0.657 -0.989; H 5.713 -0.728 -2.171; O -3.109 1.328 -1.890; H -3.677 0.601 -2.191; H -3.396 1.503 -0.978; O 2.036 2.027 -2.619; H 1.283 2.422 -3.086; H 2.774 2.644 -2.743; O -1.088 -3.009 -1.756; H -0.169 -2.843 -1.457; H -1.249 -3.958 -1.644; O -1.532 -1.927 2.673; H -1.475 -2.866 2.914; H -2.123 -1.521 3.328"}], "notes_on_the_results": {"doubts": ["[CoBr(H₂O)₅]²⁺: CCSD's T1 diagnostic is large, at 0.030, so CCSD(T) is less sure than usual."]}, "run_times": ["a search by a learned potential (OrbMol-v2, with a cheap continuum), with single points by B3LYP-D4 in C-PCM water in PySCF, 4 runs (3 to 22 atoms): 18 to 264 s each on 8 vCPUs (AMD EPYC, Intel Xeon).", "relaxation of the likeliest forms by B3LYP-D4 in C-PCM water, in PySCF, 6 runs (17 to 22 atoms): 275 to 2,409 s each on 8 vCPUs (AMD EPYC, Intel Xeon).", "a search by a learned potential (OrbMol-v2, with a cheap continuum), with single points and forces by B3LYP-D4 in C-PCM water in PySCF, 4 runs (17 to 22 atoms): 150 to 914 s each on 8 vCPUs (AMD EPYC, Intel Xeon).", "relaxation of the likeliest forms by B3LYP-D4 in C-PCM water, in PySCF (3 atoms): 17 s on 4 vCPUs (AMD EPYC).", "vibrations by B3LYP-D4 in C-PCM water, in PySCF (3 atoms): 5 s on 4 vCPUs (AMD EPYC).", "def2-TZVPD single points in PySCF, in four functionals in SMD water, and in ωB97M-V also in C-PCM and a vacuum, 17 runs (1 to 22 atoms): 11 to 1,216 s each on 4 vCPUs (AMD EPYC, Intel Xeon).", "vibrations by B3LYP-D4 in C-PCM water, in PySCF, 4 runs (17 to 19 atoms): 191 to 490 s each on 16 vCPUs (AMD EPYC).", "a search of outer waters by a learned potential (OrbMol-v2, with a cheap continuum), 7 runs (37 to 55 atoms): 426 to 1,279 s each on 32 vCPUs (AMD EPYC).", "relaxation with outer waters by B3LYP-D4 in C-PCM water, in PySCF, 7 runs (37 to 55 atoms): 309 to 2,105 s each on 16 vCPUs (AMD EPYC, Intel Xeon).", "vibrations with outer waters by B3LYP-D4 in C-PCM water, in PySCF, 11 runs (37 to 55 atoms): 790 to 2,564 s each on 32 vCPUs (AMD EPYC, Intel Xeon).", "def2-TZVPD single points in PySCF, in three functionals in SMD water, 4 runs (53 to 55 atoms): 1,227 to 1,646 s each on 16 vCPUs (AMD EPYC).", "single point by B3LYP-D4 in C-PCM water, in PySCF (1 atoms): 13 s on 4 vCPUs (AMD EPYC).", "def2-TZVPD single points in PySCF, in three functionals in SMD water, 3 runs (37 atoms): 606 to 923 s each on 8 vCPUs (AMD EPYC).", "a search by a learned potential (OrbMol-v2, with a cheap continuum and a closed-shell stand-in for the centre), with single points and forces by B3LYP-D4 in C-PCM water in PySCF (17 atoms): 282 s on 8 vCPUs (Intel Xeon)."]}